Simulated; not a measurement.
{"formula": "Ba2Au3SnGe4", "space_group": "P-4m2", "property": "Mössbauer parameters", "of": {"nucleus": "197Au"}, "method": {"name": "r²SCAN", "program": "dft", "known_error": "Those of linear gold(I) were 11 to 38% too small, and those of square-planar gold(III) up to 1.9 mm/s off, most of all where the measured one is near zero."}, "notes": ["Spin–orbit coupling is left out, which can move the gradients at and beside Au and Sn. In our tests it moved some heavy elements' by next to nothing, and Bi's in Bi₂Se₃ by over half.", "The line was fitted to shifts from −1.47 to +2.45 mm/s, so one outside that range may be further off."], "caution": "Some of these results are doubtful; see the notes after them.", "values": {"sites": {"Au1": {"isomer_shift_mm_per_s": null, "quadrupole_splitting_mm_per_s": -1.15, "Vzz_1e21_V_per_m2": -10.8, "asymmetry": 0, "Vzz_axis": "along c"}, "Au2": {"isomer_shift_mm_per_s": null, "quadrupole_splitting_mm_per_s": -0.26, "Vzz_1e21_V_per_m2": -2.39, "asymmetry": 0.31, "Vzz_axis": "along c (towards a neighbouring Ge)"}}}, "structure": {"cell": {"a": 4.661, "c": 10.853}, "sites": [["Ba", "2g", 0, 0.5, 0.2602], ["Au", "1a", 0, 0, 0], ["Au", "2g", 0, 0.5, 0.618], ["Sn", "1b", 0.5, 0.5, 0], ["Ge", "1c", 0.5, 0.5, 0.5], ["Ge", "1d", 0, 0, 0.5], ["Ge", "2g", 0, 0.5, 0.8588]], "relaxed_in": "r²SCAN", "starting_structure": "a calculated one from the Alexandria database"}, "ground_state": {"method": "r²SCAN", "program": "dft", "energy_above_hull_meV_per_atom": 44, "magnetic_order": "none"}, "notes_on_the_results": {"notes": ["The parameters are for atoms at rest. Velocities are for the γ ray of 77.3 keV. The splitting has the sign of eQVzz, for the ground level's tabulated quadrupole moment Q of +547 mb (Stone, IAEA, INDC(NDS)-0833, 2021). A site's number counts its element's sites in the structure's order.", "At Au1 the isomer shift comes out as +2.44 mm/s.", "At Au2 the isomer shift comes out as +3.40 mm/s.", "At Au2, a coarser mesh of k-points changes the quadrupole splitting by 0.03 mm/s.", "By Löwdin's projections in the DFT code, Au1's d orbitals hold 9.64 electrons, and dxy + dx²−y² − (dxz + dyz)/2 − dz² is 0.00, with z along the axis of Vzz; Au2's d orbitals hold 9.53 electrons, and dxy + dx²−y² − (dxz + dyz)/2 − dz² is −0.02, with z along the axis of Vzz. These counts move charge from anions to cations, so they compare only between sites with like neighbours, and to about 0.03 electron. A positive imbalance makes Vzz more positive, but uneven p orbitals, which aren't counted, often outweigh it.", "The isomer shift is against a source in Pt, from the density at the nucleus by a straight line that is fitted to the measured shifts of 12 sites. It misses those by nearly a fifth of their range, so the shift isn't given as a value."]}, "run_times": {"this_property": ["r²SCAN single point with electric field gradients (10 atoms, 1,620 k-points): 2.8 min on 4 vCPUs (Intel Xeon).", "r²SCAN single point with electric field gradients on a coarser k-mesh as a check (10 atoms, 784 k-points): 77 s on 4 vCPUs (Intel Xeon).", "r²SCAN single point (10 atoms, 384 k-points): 51 s on 4 vCPUs (AMD EPYC).", "Together these used 20 vCPU-minutes."]}}